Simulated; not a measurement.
{"formula": "Hf7TiO16", "space_group": "P-1", "property": "band gap", "method": {"name": "HSE06, without phonons or spin–orbit coupling, but for the values that name the coupling", "program": "dft"}, "notes": ["Whether the gap is direct is left open, since the calculated cell is nearly 4 copies of a smaller one, whose bands it folds together.", "The change that spin–orbit coupling makes to the gap is from HSE06 made self-consistent with it."], "values": {"band_gap_eV": 4.57, "gap_type": null, "least_direct_gap_eV": null, "band_gap_with_spin_orbit_eV": 4.57}, "structure": {"cell": {"a": 8.411, "b": 8.476, "c": 9.424, "alpha": 111.07, "beta": 107.69, "gamma": 104.98}, "sites": [["Hf", "2i", 0.1209, 0.3688, 0.0363], ["Hf", "2i", 0.124, 0.8671, 0.5358], ["Hf", "2i", 0.1643, 0.1606, 0.2839], ["Hf", "2i", 0.3313, 0.8396, 0.2135], ["Hf", "2i", 0.3337, 0.3446, 0.7198], ["Hf", "2i", 0.3742, 0.1289, 0.9658], ["Hf", "2i", 0.3745, 0.6322, 0.4668], ["Ti", "2i", 0.1717, 0.6536, 0.778], ["O", "2i", 0.0878, 0.8821, 0.1413], ["O", "2i", 0.0891, 0.3914, 0.6436], ["O", "2i", 0.0993, 0.3963, 0.266], ["O", "2i", 0.1119, 0.9006, 0.7664], ["O", "2i", 0.1325, 0.0999, 0.4898], ["O", "2i", 0.1333, 0.595, 0.9847], ["O", "2i", 0.2387, 0.6975, 0.6185], ["O", "2i", 0.244, 0.2041, 0.1148], ["O", "2i", 0.2573, 0.7997, 0.391], ["O", "2i", 0.2608, 0.303, 0.8926], ["O", "2i", 0.3617, 0.8979, 0.0081], ["O", "2i", 0.3671, 0.4058, 0.5154], ["O", "2i", 0.3897, 0.1007, 0.7346], ["O", "2i", 0.3894, 0.6017, 0.2362], ["O", "2i", 0.4049, 0.6212, 0.8593], ["O", "2i", 0.4131, 0.1202, 0.3599]], "relaxed_in": "r²SCAN", "starting_structure": "an ordered model of a disordered alloy, made by putting other elements into a structure from the Materials Project or the Crystallography Open Database and relaxing it with the learned potential PET-OMat"}, "ground_state": {"method": "r²SCAN", "program": "dft", "energy_above_hull_meV_per_atom": 16, "band_gap_eV": 3.3, "band_gap_with_spin_orbit_eV": 3.3, "magnetic_order": "none"}, "notes_on_the_results": {"on_the_method": {"known_error": "In our tests on 35 oxides of early transition metals to which it gave over 4 eV, HSE06's gap was always wider than the measured one, mostly an edge of absorption, by 1.0 eV on average."}}, "run_times": {"this_property": ["HSE06 single point with band energies (48 atoms, 12 k-points, bands at 6 k-points): 60 s on 32 vCPUs (AMD EPYC).", "HSE06 single point with band energies (48 atoms, 8 k-points, bands at 1 k-point): 2.7 min on 16 vCPUs (AMD EPYC).", "HSE06+SOC single point with band energies (48 atoms, 8 k-points, bands at 1 k-point): 8.4 min on 32 vCPUs (AMD EPYC).", "Together these used 5.7 vCPU-hours."]}}